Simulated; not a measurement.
{"formula": "FeIn2S4", "space_group": "Fd-3m", "property": "magnetic ordering temperature, exchange couplings and magnons", "method": {"name": "r²SCAN fit to collinear orders' energies, with a classical Monte Carlo", "program": "The DFT code and UppASD 6.0.2", "known_error": "On insulators in our tests, it came within a quarter of the measured ordering temperature for 8 of 17, and was mostly too high."}, "notes": ["These values belong to the calculated collinear order, which may well not be the real one, and another order would have others.", "The couplings are from the energies of collinear orders, with the relaxed crystal held. 9 runs were made, in cells of up to 28 atoms. The k-meshes have 32 to 64 points. The order's distortion, which is averaged out of the structure, is left out of these runs too. It lowers the calculated order, so the model can understate that order's stability and its ordering temperature.", "The Curie–Weiss temperature is much rougher than an ordering temperature, and can have the wrong sign where couplings compete.", "With the same couplings, quantum spins S would have mean-field and Curie–Weiss temperatures (S + 1)/S times as large as these classical ones.", "For Cr, Mn, Fe and Ni, r²SCAN's couplings are about 1.2 to 2.2 times too strong (judging by Alaei et al., arXiv:2504.15764). Classical spins order too low, which partly hides that in the temperature.", "The remaining notes are on the crystal's structure and ground state.", "r²SCAN can choose the wrong magnetic order, or give one to a crystal that really has none."], "caution": "Some of these results are doubtful; see the notes after them.", "structure": {"origin_choice": 2, "cell": {"a": 10.64}, "sites": [["Fe", "8a", 0.125, 0.125, 0.125], ["In", "16d", 0.5, 0.5, 0.5], ["S", "32e", 0.2535, 0.2535, 0.2535]], "relaxed_in": "r²SCAN", "starting_structure": "a calculated one from the Alexandria database"}, "values": {"neel_temperature_K": null}, "ground_state": {"method": "r²SCAN", "program": "dft", "energy_above_hull_meV_per_atom": 16, "magnetic_order": "antiferromagnetic"}, "notes_on_the_results": {"notes": ["Those differ slightly, which adds to the error of any difference between the runs, and can by itself fail a check.", "The fit is too poor for any of the figures below to be given as a value. Such a misfit comes from couplings of more than two spins, from orbitals that are filled differently in different orders, or from longer couplings than could be fitted.", "They are fitted to E = −Σ J e·e over pairs of unit vectors, so a positive J favours parallel spins. There are 3 couplings, out to 8.8 Å, which take in those of longer bonds. Of the couplings, 2 are too small to tell from none, and taken as none. The fit misses the energies by 13 meV per spin, where those energies span 45 meV per spin. The spins are Fe 4.0 μB, by the orders' net moments.", "The chief couplings in meV, each with the first atom's number of such neighbours and how their spins lie: Fe–Fe +7.14 (4 at 4.61 Å, half opposed).", "All of one atom's couplings add up to: Fe 0.00 meV. In such a sum each counts as positive where it favours this order. In the model, parallel spins lie 14 meV per spin below this order, with the structure held.", "Cooled in UppASD, the model ends in another collinear order, 14 meV per spin below this order. In that state the Fe–Fe pairs at 4.61 Å that are opposed in this order have a mean cosine of +1.00. The gain is under twice what the fit misses its own energies by, so it doesn't show which state is really lower.", "In a classical Monte Carlo (UppASD) the cooled state orders at 70 K, against 110 K in mean field. That state isn't the collinear order that was calculated. The Curie–Weiss temperature is +110 K for these classical spins.", "The remaining notes are on the crystal's structure and ground state.", "In its magnetic order, a distortion strains the crystal by up to 1.0% and shifts atoms by up to 0.01 Å, which is averaged out in the structure that is given.", "Calculated moments can open a gap as narrow as this crystal's in one that is really a metal, as r²SCAN's do in TaSe₂, though a real gap may also be wider."]}, "run_times": {"this_property": ["r²SCAN single point, 4 runs (28 atoms, spin-polarised): from 6 s (32 k-points) to 21 s (36 k-points) on 16 vCPUs, summing to 51 s.", "r²SCAN single point (14 atoms, 4×4×4 k-mesh, spin-polarised): 7 s on 4 vCPUs (AMD EPYC).", "r²SCAN single point (14 atoms, 4×4×4 k-mesh, spin-polarised): 11 s on 4 vCPUs (AMD EPYC).", "r²SCAN single point, 3 runs (28 atoms, 32 k-points, spin-polarised): 14 to 69 s each on 16 vCPUs (Intel Xeon), summing to 1.7 min.", "UppASD, classical Heisenberg Monte Carlo temperature scan with the model's ground state (4 spins and 8 couplings per cell, supercells of some thousands of spins): 28 s on 16 vCPUs (AMD EPYC).", "Together these used 50 vCPU-minutes."]}}